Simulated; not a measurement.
{"formula": "Pb7PoBr12", "space_group": "R-3", "property": "orbital make-up of the electronic states", "method": {"name": "r²SCAN+rVV10, with Löwdin's projections of the states", "program": "our DFT code", "known_error": "In our tests on 61 crystals, our DFT code and VASP agreed within 0.05 eV on a centre and 1 point on a share nine times in ten, but another choice of orbitals often changes a share by 10 to 60% of itself, and typically moves a centre by 0.1 eV, or by 0.3 for an early metal's d and 0.7 for a metal's p."}, "notes": ["Our DFT code projects the states on free atoms' orbitals, made orthogonal by Löwdin's method, and our own script averages over energy, so counts and shares are approximate.", "A shell's centre is the mean energy of the middle 80% of its filled states, over all its element's atoms, and its marks are the means around their 10% and 90% points. Its count includes its share of the bonds, so a formally empty shell has one too.", "Energies are from the valence-band top, and states are counted down to −17 eV. A shell may have gaps between its marks, so its centre is a mean and needn't be a level. Weight in a distant band can pull a mark far out, and the centre too.", "The shares of the highest filled and the lowest empty state are means over any states that are degenerate with them. Those within 0.3 eV can differ, since a flatter band nearby can outweigh that state.", "The rest of the states lies in shells that aren't named, such as most elements' outer s, or in no orbital, as between the atoms.", "These states are calculated without spin–orbit coupling, which would split Br 4p, Pb 6p and Po 6p.", "The remaining notes are on the crystal's structure and ground state.", "Nearly all the compounds of Po from which the hull is built are copies of like elements' compounds, so a missing competing phase is likelier than usual.", "Without spin–orbit coupling, the gap in r²SCAN+rVV10 of a compound of Pb, Bi or Po can be far wider than the real one, as it is in PbTe and Bi₂Te₃.", "With spin–orbit coupling a gap in r²SCAN+rVV10 is usually too narrow, so it needn't be nearer the real one than the gap without."], "values": {"filled_shells": {"Pb 6s": {"electrons_per_atom": 2.0, "centre_eV": -6.87, "lower_mark_eV": -8.2, "upper_mark_eV": -1.0}, "Pb 6p": {"electrons_per_atom": 1.4, "centre_eV": null, "lower_mark_eV": null, "upper_mark_eV": -1.4}, "Po 6p": {"electrons_per_atom": 4.4, "centre_eV": -1.04, "lower_mark_eV": -5.0, "upper_mark_eV": -0.1}, "Br 4p": {"electrons_per_atom": 5.4, "centre_eV": -2.02, "lower_mark_eV": -3.5, "upper_mark_eV": -1.0}}, "shares_within_0.3_eV_of_the_valence_band_top_percent": {"Po 6p": 41, "Br 4p": 35, "Pb 6s": 14, "Pb 6p": 8, "the rest": 1}, "shares_within_0.3_eV_of_the_conduction_band_bottom_percent": {"Pb 6p": 80, "Br 4p": 6, "the rest": 14}, "shares_of_the_highest_filled_state_percent": {"Po 6p": 36, "Br 4p": 36, "Pb 6s": 18, "Pb 6p": 8, "the rest": 2}, "shares_of_the_lowest_empty_state_percent": {"Pb 6p": 79, "Br 4p": 3, "the rest": 17}}, "structure": {"cell": {"a": 15.858, "c": 10.626}, "sites": [["Pb", "3a", 0, 0, 0], ["Pb", "18f", 0.0477, 0.1855, 0.3206], ["Po", "3b", 0, 0, 0.5], ["Br", "18f", 0.0424, 0.1733, 0.8353], ["Br", "18f", 0.0382, 0.5917, 0.1583]], "relaxed_in": "r²SCAN+rVV10", "starting_structure": "a guess, made by putting other elements into another crystal's structure, with its cell estimated from like compounds, by learned potentials and a fit to DFT's volumes"}, "ground_state": {"method": "r²SCAN+rVV10", "program": "our DFT code", "energy_above_hull_meV_per_atom": 70, "magnetic_order": "none"}, "notes_on_the_results": {"notes": ["Part of Pb 6p lies far down, among the s bands, which pull its lower mark down to −13.7 eV, and can pull its centre too, which comes out at −3.83 eV, so neither is given as a value."]}, "run_times": {"this_property": ["Our DFT code, r²SCAN+rVV10 single point with density of states (20 atoms, 3×3×3 k-mesh, 7×7×7 k-mesh for the density of states): 73 s on 16 vCPUs (Intel Xeon)."]}}